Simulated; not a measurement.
{"formula": "NbGa", "space_group": "I4_1/amd", "property": "relaxed structure and formation energy", "method": {"name": "r²SCAN", "program": "dft", "known_error": "On alloys and other crystals with few anions or none in our tests, it missed measured formation enthalpies by 0.05 eV per atom and volumes by 1.5% on average. Its competing phases and elements may have used any of our builds. Put on one zero, their energies agreed within 0.13 meV per atom in nine of ten, but about one magnetic run in fifty ended in another state."}, "notes": ["A learned potential took the relaxation's first steps, and DFT finished it. No distortion of lower symmetry was looked for, except any that an order of spins or orbitals brings, so the crystal may be unstable against one.", "The hull is built from a list of measured and predicted phases of these elements, in the same method. Most of those were relaxed by a learned potential and then loosely by DFT, which in a few left the potential's cell as it was.", "In our tests the cohesive energies of 22 transition metals missed by 0.4 eV per atom on average, and a compound carries its elements' errors in proportion.", "The states at the Fermi level are averaged over about 0.1 eV.", "The formation energy is relative to bcc Nb and α-Ga."], "values": {"formation_energy_eV_per_atom": -0.4, "energy_above_hull_meV_per_atom": 22, "cohesive_energy_eV_per_atom": 5.04, "band_gap_eV": 0.0, "states_at_fermi_level_per_eV_per_atom": 0.25, "unenhanced_sommerfeld_coefficient_mJ_per_K2_per_mol_of_atoms": 0.59, "density_g_per_cm3": 8.17, "volume_Å3_per_atom": 16.52, "magnetic_order": "none", "dimensions_of_bonding": 3, "is_polar": false, "nearest_neighbours_Å": {"Ga–Ga": 2.43, "Nb–Ga": 2.63}, "neighbours": {"Nb": "7 Ga (1 at 2.63, 4 at 2.68 and 2 at 2.95 Å) and 6 Nb (4 at 3.22 and 2 at 3.54 Å)", "Ga": "2 Ga at 2.43 Å and 7 Nb (1 at 2.63, 4 at 2.68 and 2 at 2.95 Å)"}, "lowest_mixture_of_other_formulas": [{"formula": "Nb3Ga2", "space_group": "P4/mbm", "share_of_atoms": 0.625, "formation_energy_eV_per_atom": -0.449, "structure_is_from": "the Materials Project"}, {"formula": "NbGa2", "space_group": "Pnma", "share_of_atoms": 0.375, "formation_energy_eV_per_atom": -0.378, "structure_is_by_analogy": true}], "energy_above_that_mixture_meV_per_atom": 22}, "structure": {"origin_choice": 2, "cell": {"a": 3.656, "c": 19.784}, "sites": [["Nb", "8e", 0, 0.25, 0.0766], ["Ga", "8e", 0, 0.25, 0.2096]], "relaxed_in": "r²SCAN", "before_relaxation": {"source": "a calculated one from the Alexandria database", "space_group": "I4_1/amd", "origin_choice": 2, "cell": {"a": 3.675, "c": 19.987}, "sites": [["Nb", "8e", 0, 0.25, 0.0771], ["Ga", "8e", 0, 0.25, 0.2093]]}}, "notes_on_the_results": {"notes": ["Another structure of this formula, one from Alexandria in space group Cmcm, lies 13 meV per atom below the crystal. That structure has a formation energy of −0.413 eV per atom and 16.5 Å³ per atom, and is listed with 4 atoms in its primitive cell. On its own mesh of k-points, that structure's gap is zero in r²SCAN.", "No lower state came from starting with parallel spins.", "It has no gap, as the valence and conduction bands overlap, by at least 0.60 eV."]}, "run_times": {"relaxation_and_ground_state": ["The learned potential PET-MAD, first guess at the structure, which DFT may not use (8 atoms): 18 s on 4 vCPUs (AMD EPYC).", "r²SCAN single point, 5 runs (8 atoms): from 10 s (256 k-points, light settings) to 21 s (675 k-points) on 4 vCPUs (Intel Xeon), summing to 77 s.", "r²SCAN relaxation (8 atoms, 288 k-points, 5 steps): 24 s on 4 vCPUs (Intel Xeon).", "r²SCAN single point with band energies, 3 runs (8 atoms, 324 k-points): from 7 s (bands at 10 k-points) to 16 s (bands at 27 k-points) on 4 vCPUs (Intel Xeon), summing to 35 s.", "r²SCAN single point with band energies (8 atoms, 324 k-points, bands at 528 k-points): 13 s on 16 vCPUs (Intel Xeon).", "Together these used 14 vCPU-minutes."]}}